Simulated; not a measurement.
{"formula": "SrAu4Cd2", "space_group": "I4/mmm", "property": "electric field gradients and quadrupole couplings", "method": {"name": "r²SCAN", "program": "dft", "known_error": "These runs use's own PAW data, which differ from the ground state's."}, "notes": ["The gradients are for atoms at rest. Vzz is the tensor's principal value of largest size. A coupling is the size of eQVzz/h, for the isotope's tabulated quadrupole moment Q (Stone, IAEA, INDC(NDS)-0833, 2021).", "Spin–orbit coupling is left out, which can move the gradients at and beside Au. In our tests it moved some heavy elements' by next to nothing, and Bi's in Bi₂Se₃ by over half."], "caution": "Some of these results are doubtful; see the notes after them.", "values": {"sites": {"Sr": {"Vzz_1e21_V_per_m2": -0.25, "asymmetry": 0.0, "isotope": "87Sr", "quadrupole_coupling_size_MHz": 1.88, "highest_NQR_line_MHz": 0.313}, "Au": {"Vzz_1e21_V_per_m2": 11.1, "asymmetry": 0.88, "Vzz_axis": "at right angles to c (towards a neighbouring Sr)", "isotope": "197Au", "quadrupole_coupling_size_MHz": 147, "highest_NQR_line_MHz": 82.3}, "Cd": {"Vzz_1e21_V_per_m2": -1.0, "asymmetry": 0.0}}}, "structure": {"cell": {"a": 7.252, "c": 5.608}, "sites": [["Sr", "2a", 0, 0, 0], ["Au", "8h", 0.3058, 0.3058, 0], ["Cd", "4d", 0, 0.5, 0.25]], "relaxed_in": "r²SCAN", "starting_structure": "a calculated one from the Materials Cloud three-dimensional crystals database, as copied in the data set Massive Atomic Diversity"}, "ground_state": {"method": "r²SCAN", "program": "dft", "energy_above_hull_meV_per_atom": 0, "magnetic_order": "none"}, "notes_on_the_results": {"notes": ["By Löwdin's projections in the DFT code, Au's d orbitals hold 9.78 electrons, and dxy + dx²−y² − (dxz + dyz)/2 − dz² is +0.01, with z along the axis of Vzz. These counts move charge from anions to cations, so they compare only between sites with like neighbours, and to about 0.03 electron. A positive imbalance makes Vzz more positive, but uneven p orbitals, which aren't counted, often outweigh it.", "The gradient at Au is less sure than the known error says. Those of linear gold(I) were 11 to 38% too small, and those of square-planar gold(III) up to 1.9 mm/s off, most of all where the measured one is near zero.", "At Sr and Cd, a coarser mesh of k-points may change the gradient by up to a quarter, or by 0.04 × 10²¹ V/m² where it is small.", "Where the asymmetry is near 1, Vzz's sign and axis say little."]}, "run_times": {"this_property": ["r²SCAN single point with electric field gradients (7 atoms, 2,560 k-points): 67 s on 4 vCPUs (Intel Xeon).", "r²SCAN single point with electric field gradients on a coarser k-mesh as a check (7 atoms, 1,215 k-points): 50 s on 4 vCPUs (Intel Xeon).", "r²SCAN single point (7 atoms, 9×9×9 k-mesh): 24 s on 4 vCPUs (AMD EPYC).", "Together these used 9.4 vCPU-minutes."]}}